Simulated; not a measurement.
{"formula": "Hf4As3P", "space_group": "P-3m1", "property": "Bader charges", "method": {"name": "r²SCAN, with Bader's analysis of the density", "program": "our DFT code", "known_error": "In our tests on over 100 crystals, our DFT code's and VASP's mean charges of an element differed by 0.01 e in the median, and by about 0.3 e at most, in perchlorates, where our DFT code's match a calculation with all the electrons."}, "notes": ["Sites are numbered by element in the order of the structure's list, and are given only where an element's atoms differ by 0.05 e or more.", "A Bader charge is not an oxidation state: in a salt it's usually smaller, and in an alloy it also counts how the atoms share the space.", "Our own script averages the atoms' charges, and gives any maximum of the density on a bond between two like atoms of a non-metal or metalloid to those atoms.", "Electrons between the atoms, as in an electride, count as an atom's unless the density has a maximum there.", "The values leave out spin–orbit coupling."], "values": {"mean_charges_e": {"Hf": 1.71, "As": -1.63, "P": -1.95}, "charges_of_unlike_sites_e": {"As1": -1.79, "As2": -1.54}, "mean_basin_volumes_Å3": {"Hf": 13.9, "As": 25.2, "P": 22.7}}, "structure": {"cell": {"a": 3.753, "c": 12.617}, "sites": [["Hf", "2d", "1/3", "2/3", 0.12], ["Hf", "2d", "1/3", "2/3", 0.391], ["As", "1a", 0, 0, 0], ["As", "2d", "1/3", "2/3", 0.7464], ["P", "1b", 0, 0, 0.5]], "relaxed_in": "r²SCAN", "starting_structure": "a calculated one from the Open Quantum Materials Database"}, "ground_state": {"method": "r²SCAN", "program": "our DFT code", "energy_above_hull_meV_per_atom": 1, "magnetic_order": "none"}, "run_times": {"this_property": ["Our DFT code, r²SCAN single point with Bader charges (8 atoms, 676 k-points): 32 s on 4 vCPUs (AMD EPYC)."]}}